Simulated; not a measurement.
{"formula": "TiSn7O16", "space_group": "Immm", "property": "point defect", "of": {"defect": "Sn vacancy", "site": ["Sn", "4i", 0, 0, 0.2474]}, "method": {"name": "r²SCAN supercell at one k-point, searched from several starting structures in PBEsol, corrected for its size, and set against HSE06's band edges", "program": "VASP 6.6.1, with our DFT code for the band edges and the permittivity, and pydefect 0.10.1 for the correction", "known_error": "This sort of defect wasn't checked systematically, but donors' levels deeper than 0.1 eV were 0.4 eV from measured ones on average, and anion vacancies' 0.6 eV, and localised holes were up to 0.8 eV too deep; formation energies were 0.5 eV off for Schottky and Frenkel pairs, nearly all in halides, and a like calculation of neutral oxygen vacancies was 0.8 eV off."}, "notes": ["At a charge of −2 or above, the vacancy's holes can bond the anions around it in many ways. So further starting structures brought those anions together, or moved one towards the empty site. The most promising new structures, if any, were also relaxed in r²SCAN, and count where it finds them clearly lower. A still lower one isn't ruled out.", "O₂ is taken as no richer than at 1000 K and 1 bar, and all else is at 0 K.", "The remaining notes are on the crystal's structure and ground state.", "The gap in r²SCAN is typically 20 to 30% too narrow, by our tests."], "caution": "Some of these results are doubtful; see the notes after them.", "structure": {"cell": {"a": 6.7, "b": 6.708, "c": 12.692}, "sites": [["Ti", "2a", 0, 0, 0], ["Sn", "2c", 0.5, 0.5, 0], ["Sn", "4i", 0, 0, 0.2474], ["Sn", "4j", 0.5, 0, 0.1236], ["Sn", "4j", 0.5, 0, 0.3757], ["O", "4e", 0.2988, 0, 0], ["O", "4f", 0.1955, 0.5, 0], ["O", "8l", 0, 0.1904, 0.1189], ["O", "8l", 0, 0.1944, 0.374], ["O", "8m", 0.3058, 0, 0.2499]], "relaxed_in": "r²SCAN", "starting_structure": "an ordered model of a disordered alloy, made by putting other elements into a structure from the Materials Project or the Crystallography Open Database and relaxing it with the learned potential PET-OMat"}, "values": {"host_band_gap_eV": 3.39, "stable_charges": null, "transition_levels": [{"charges": "+4/+3", "above_valence_band_eV": null, "below_conduction_band_eV": null}, {"charges": "+3/+2", "above_valence_band_eV": null, "below_conduction_band_eV": null}, {"charges": "+2/+1", "above_valence_band_eV": null, "below_conduction_band_eV": null}, {"charges": "+1/0", "above_valence_band_eV": null, "below_conduction_band_eV": null}, {"charges": "0/-3", "above_valence_band_eV": 1.73, "below_conduction_band_eV": 1.66}, {"charges": "-3/-4", "above_valence_band_eV": 2.07, "below_conduction_band_eV": 1.32, "kind": "hole localised at the defect"}], "formation_energy_with_fermi_level_at_valence_band_top_eV": {"+4": null, "+3": null, "+2": null, "+1": null, "0": 8.2, "-1": 9.99, "-3": 13.38, "-4": 15.45}, "formation_energy_with_fermi_level_in_mid_gap_eV": 8.2, "growth_for_these_energies": {"favours_the_defect": "most", "chemical_potentials_from_elements_at_0_K_eV": {"Sn": -3.41}, "in_equilibrium_with": ["the phases into which the crystal would decompose, in its place", "O₂ gas at 1000 K and 1 bar", "solid SnO₂ from the Materials Project"]}, "opposite_growth": {"chemical_potentials_from_elements_at_0_K_eV": {"Sn": 0.0}, "in_equilibrium_with": ["the phases into which the crystal would decompose, in its place", "elemental Sn"], "adds_to_formation_energy_eV": 3.41}, "unpaired_electrons": {"+4": 2, "+3": 1, "+2": 0, "+1": 1, "0": 0, "-3": 1, "-4": 0}, "capture_of_a_carrier": {"charge_before": -1, "captures": "hole", "zero_phonon_line_eV": 1.8, "relaxation_energy_eV": null, "mean_phonon_energy_meV": null, "huang_rhys_factor": null, "classical_barrier_to_nonradiative_capture_eV": null, "emission_peak_if_radiative_eV": null, "emission_width_at_300_K_eV": null}}, "ground_state": {"method": "r²SCAN", "program": "our DFT code", "energy_above_hull_meV_per_atom": 15, "magnetic_order": "none"}, "notes_on_the_results": {"notes": ["Charges from +4 to −4 were calculated, in a supercell of 96 atoms whose images lie 9.5 Å apart. There, at one mean-value k-point, away from Γ, VASP relaxed 82 defect structures with PBEsol, and then, with r²SCAN, the best at each charge that the defect held. A relaxation stops, often at its first step in the second functional, once it is predicted to gain under 4 meV more in the first or 8 meV in the second, and that gain is counted. One that runs out of steps may have up to 50 meV left. The size correction (after Kumagai and Oba) uses a static permittivity of 13.3 to 18.1 by axis. Of three sites it is on the one that is lowest at a charge of −4, by 0.12 and 1.41 eV in PBEsol. Its other charges were started only there, and on another site its levels may differ. Of the four sites that Sn has, only three were calculated.", "Aligned by the mean electrostatic potential, HSE06's valence-band top lies 0.86 eV below r²SCAN's, and its conduction-band bottom 0.18 eV above r²SCAN's, whose gap is 2.35 eV with the supercell's settings. These values leave out spin–orbit coupling, which hardly changes the ground state's gap. Unless it is said below, a deep level stays put while those edges move, so its depth changes by that edge's shift.", "The level (0/−3) takes more than one electron at once, but the energy at a charge of −2 isn't settled, so a negative U isn't shown. At the level (−3/−4) the hole is localised on a single O (one with 2 Sn neighbours). Its energy is taken from the orbital that it empties, in the distorted cell with that orbital filled, since r²SCAN would spread it out, and moves with the valence-band top from r²SCAN to HSE06.", "At a charge of −4, its 6 nearest O (at first 2.06 Å away) move about 0.15 Å outwards. At a charge of 0, one O atom nearby moves 2.0 Å, into the empty site, and then has 2 O at 1.43 to 1.51 Å. At a charge of +1, with one unpaired electron and 79% of the atoms' spin on four O, one O atom nearby moves 2.1 Å, into the empty site, and then has 2 O at 1.41 to 1.46 Å. At a charge of +3, with one unpaired electron and 71% of the atoms' spin on three O, one O atom nearby moves 1.8 Å, into the empty site, and then has 1 O at 1.26 Å, while one other O atom moves 1.3 Å, and 4 atoms have between them formed 2 O–O bonds of 1.26 to 1.34 Å. At a charge of +4, with two unpaired electrons and 81% of the atoms' spin on three O, one O atom nearby moves 1.8 Å, into the empty site, and then has 2 O at 1.40 to 1.47 Å, while one other O atom moves 1.6 Å, and 5 atoms have between them formed 3 O–O bonds of 1.33 to 1.47 Å. At a charge of −3 the defect has the localised hole. 79% of its orbital is on one O, with 8% on another O nearby. The first O's 2 bonds to Sn, of 1.93 to 1.96 Å, lengthen by 0.09 Å. The O moves 0.23 Å relative to those neighbours.", "At a charge of +2 it or the atoms near it can rearrange, but the best such structure that was found seems to miss being stable by 0.50 eV (which isn't settled) where it comes nearest: one O atom nearby moves 2.0 Å, into the empty site, and then has 2 O at 1.43 Å.", "These energies put the crystal 15 meV per atom above its competing phases of other formulas, which is within the functional's error, so it is taken as level with them, which narrows the chemical potentials' range or fixes them.", "At a charge of −1 the defect can capture a hole from the valence-band top, which frees 1.80 eV. The energy that the atoms then give to phonons is uncertain, since before they move the captured carrier may lie partly in a band, so it isn't given, and nor is what follows from it. Any error in HSE06's gap passes into these energies. This capture is at the level (0/−1), 1.80 eV above the valence-band top and 1.59 eV below the conduction-band bottom. That isn't among the levels above, since the state at a charge of −1 seems to miss being stable by 0.07 eV (which isn't settled) where it comes nearest. In that state, with one unpaired electron and 86% of the atoms' spin on two O, one O atom nearby moves 1.3 Å, and then has 1 O at 1.35 Å. The hole is taken from its band's edge, though by this method it first traps itself in this crystal, by 0.30 eV, which would lower the zero-phonon line by as much.", "This method gives each carrier all of its band edge's move from r²SCAN to HSE06, or none of it, though a carrier may really take a part. Carriers that several atoms near the defect share are given none, which may leave the calculated state too low at a charge of +4, +3, +2, +1, −1 and −2. So the energy at a charge of +4, +3, +2, +1 or −2 turns on that, and isn't settled. That leaves the list of stable charges and the levels (+4/+3), (+3/+1) and (+1/0) unsettled.", "The closed shell at a charge of +2 came out unstable beside a stable open one, from whose structure it wasn't started. So a lower form or spin of it may have been missed, and its energy and levels aren't settled. By this method a hole also traps itself in the perfect crystal, by 0.30 eV, so no more than the rest of its depth binds it to the defect.", "These numbers aren't settled, and are only for information. The charges that came out stable are +4, +3, +1, 0, −3 and −4. With the Fermi level at the valence-band top, the formation energy came out at 5.22 eV at a charge of +4, 5.76 eV at +3, 6.87 eV at +2, 6.98 eV at +1 and 11.90 eV at −2. Counted from the valence-band top, the runs put the level (+4/+3) at 0.55 eV, the level (+3/+1) at 0.61 eV and the level (+1/0) at 1.22 eV.", "The size correction reaches 2.7 eV, so the energy at a charge of −4 is less sure. By this method, the last hole at a charge of +2 is bound hardly more deeply, if at all, than one that traps itself in the perfect crystal, which gains 0.30 eV with its self-interaction avoided. So it may belong or pass to the host, and that charge may not be stable. Each charge's spin was chosen at a k-point that splits degenerate levels, and in PBEsol unless another came close there, so a higher one may be the true one. Only the nearest neighbours are listed, so longer bonds may be left out. In such a compound of Ti, HSE06's gap may be too wide as well as too narrow, and the levels' depths err with it. The edges' error also passes into the formation energies of charged states, and of those with a shallow or localised carrier."]}, "run_times": {"this_property": ["Our DFT code, r²SCAN single point (24 atoms, 32 k-points): 19 s on 4 vCPUs (Intel Xeon).", "Our DFT code, HSE06 single point (24 atoms, 32 k-points): 62 s on 16 vCPUs (AMD EPYC).", "Our DFT code, r²SCAN single point with band energies (24 atoms, 75 k-points, bands at 4 k-points): 23 s on 4 vCPUs (Intel Xeon).", "Our DFT code, r²SCAN DFPT Γ-point phonons, permittivity and Born charges with their ground state (24 atoms, 72 k-points, further k-points of its own for the field's response): 95 s on 16 vCPUs (AMD EPYC).", "pydefect, finite-size charge corrections, 86 runs: 2 to 9 s each on 4 vCPUs, summing to 4.0 min.", "Its runs, timed or not, include those on the perfect crystal, and any on an element, but not those behind its hull of competing phases."]}}